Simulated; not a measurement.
{"formula": "Cu3Au8Ga2", "space_group": "P2/m", "property": "orbital make-up of the electronic states", "method": {"name": "r²SCAN, with Löwdin's projections of the states", "program": "our DFT code", "known_error": "In our tests on 61 crystals, our DFT code and VASP agreed within 0.05 eV on a centre and 1 point on a share nine times in ten, but another choice of orbitals often changes a share by 10 to 60% of itself, and typically moves a centre by 0.1 eV, or by 0.3 for an early metal's d and 0.7 for a metal's p."}, "notes": ["Our DFT code projects the states on free atoms' orbitals, made orthogonal by Löwdin's method, and our own script averages over energy, so counts and shares are approximate.", "A shell's centre is the mean energy of the middle 80% of its filled states, over all its element's atoms, and its marks are the means around their 10% and 90% points. Its count includes its share of the bonds, so a formally empty shell has one too.", "Energies are from the Fermi level, and states are counted down to −12 eV, or −17 for Ga 4s and Ga 4p. A shell may have gaps between its marks, so its centre is a mean and needn't be a level. Weight in a distant band can pull a mark far out, and the centre too.", "Densities of states are of both spins, and are converged to about 5%, except beside narrow peaks and in dips. Those at the Fermi level are averaged over about 0.1 eV, so beside a steep edge they take in its tail.", "These states are calculated without spin–orbit coupling, which would split Au 5d."], "caution": "Some of these results are doubtful; see the notes after them.", "values": {"filled_shells": {"Cu 3d": {"electrons_per_atom": 9.8, "centre_eV": -2.54, "lower_mark_eV": -4.6, "upper_mark_eV": -1.8}, "Au 5d": {"electrons_per_atom": 9.7, "centre_eV": -4.79, "lower_mark_eV": -6.4, "upper_mark_eV": -2.8}, "Ga 4s": {"electrons_per_atom": 1.4, "centre_eV": -6.84, "lower_mark_eV": -9.6, "upper_mark_eV": -1.2}, "Ga 4p": {"electrons_per_atom": 2.4, "centre_eV": -4.17, "lower_mark_eV": -7.3, "upper_mark_eV": -0.6}}, "states_at_the_fermi_level_per_eV_per_atom": 0.36, "mean_states_per_eV_per_atom_in_ranges_from_the_fermi_level": {"−1.5 to 0 eV": 0.32, "−0.3 to 0 eV": 0.34, "0 to 0.3 eV": 0.33, "0 to 1.5 eV": 0.31}, "shares_at_the_fermi_level_percent": {"Au 5d": 23, "Ga 4p": 21, "Cu 3d": 6, "Ga 4s": 5, "the rest": 45}, "states_at_the_fermi_level_per_eV_per_atom_of_its_element": {"Cu 3d": 0.097, "Au 5d": 0.13, "Ga 4s": 0.11, "Ga 4p": 0.49}}, "structure": {"cell": {"a": 8.037, "b": 3.978, "c": 8.062, "beta": 119.35}, "sites": [["Cu", "1a", 0, 0, 0], ["Cu", "2n", 0.2366, 0.5, 0.2362], ["Au", "2m", 0.1246, 0, 0.3777], ["Au", "2m", 0.3785, 0, 0.1241], ["Au", "2n", 0.1331, 0.5, 0.8675], ["Au", "2n", 0.387, 0.5, 0.6124], ["Ga", "2m", 0.2557, 0, 0.7423]], "relaxed_in": "r²SCAN", "starting_structure": "a calculated one from the Alexandria database"}, "ground_state": {"method": "r²SCAN", "program": "our DFT code", "energy_above_hull_meV_per_atom": 61, "magnetic_order": "none"}, "notes_on_the_results": {"notes": ["Within 1.5 eV of the Fermi level the density of states, per eV and atom and averaged over about 0.1 eV, is highest (0.45) at the lower end of that range. Within 1.5 eV of the Fermi level it is lowest (0.26) at −0.60 eV.", "The rest of the states lies in shells that aren't named, such as most elements' outer s, or in no orbital, as between the atoms. At the Fermi level it is so large that the named shells are a poor description. Most metals' empty p shells aren't projected on, so their neighbours' counts and shares take in part of that weight.", "The remaining notes are on the crystal's structure and ground state.", "The crystal's structure is within 0.1 Å of space group Cmmm."]}, "run_times": {"this_property": ["Our DFT code, r²SCAN single point with density of states (13 atoms, 225 k-points, 1,700-point k-mesh for the density of states): 2.0 min on 16 vCPUs (Intel Xeon)."]}}